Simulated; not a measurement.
{"formula": "K2PmPuTe4", "space_group": "P2/m", "property": "effective masses", "method": {"name": "r²SCAN+rVV10 without spin–orbit coupling or phonons, as the bare bands' conductivity masses, averaged over each edge's carriers at 300 K", "program": "Our DFT code and BoltzTraP2 26.3.1", "known_error": "We have no test on magnets or on bands as narrow as its electrons', whose masses depend strongly on the functional, and whose real carriers often hop as small polarons."}, "notes": ["A carrier's mass is the harmonic mean over directions.", "The distance to the next band is the least at one k-point, among the states within 0.1 eV of the edge.", "Real 4f levels, which are left out, can lie within the gap, and then take the place of a band edge.", "The moments are held in their order, which a real crystal may have lost at 300 K. Another order, even of nearly the same energy, can halve or double a heavy mass.", "In reality an actinide's 5f bands are much changed by spin–orbit coupling and by correlation, which are left out, so the figures for any edge that is made of them are only a rough guide.", "The remaining notes are on the crystal's structure and ground state.", "Pm is calculated as trivalent, with its 4f electrons held in the core, so their moment and levels are left out. Its PAW file is pslibrary's, regenerated with an added f projector that was set by agreement with VASP.", "A partly filled 5f shell has several states in r²SCAN, and a calculation can end in one that is up to 0.1 eV per atom above the lowest, with another gap and another ranking of the magnetic orders.", "With moments on an open 5f shell, the gap in r²SCAN+rVV10 was typically one to two thirds of HSE06's in our tests, both without spin–orbit coupling, which may narrow them.", "With spin–orbit coupling a gap in r²SCAN+rVV10 is usually too narrow, so it needn't be nearer the real one than the gap without.", "The ground state's values with spin–orbit coupling are our DFT code's without it, plus the changes that VASP finds in r²SCAN, since our DFT code can't add it with our PAW files that hold 4f electrons in the core.", "r²SCAN+rVV10 can choose the wrong magnetic order, or give one to a crystal that really has none."], "caution": "Some of these results are doubtful; see the notes after them.", "values": {"electron_mass_mₑ": 10, "electron_masses_by_direction_mₑ": {"at 5° from a": 4.6, "along b": 23, "at 5° from the normal to the ab plane": 34}, "electron_density_of_states_mass_mₑ": 10, "effective_density_of_conduction_states_at_300_K_per_cm3": 8.3e+20, "distance_to_the_next_conduction_band_of_its_spin_eV": 0.02, "hole_mass_mₑ": 0.61, "hole_masses_by_direction_mₑ": {"along b": 0.31, "along a": 0.74, "normal to the ab plane": 3.2}, "hole_density_of_states_mass_mₑ": 0.76, "effective_density_of_valence_states_at_300_K_per_cm3": 1.7e+19, "distance_to_the_next_valence_band_of_its_spin_eV": 0.12}, "structure": {"cell": {"a": 7.886, "b": 4.592, "c": 8.492, "beta": 108.23}, "sites": [["K", "1a", 0, 0, 0], ["K", "1e", 0.5, 0.5, 0], ["Pm", "1f", 0, 0.5, 0.5], ["Pu", "1g", 0.5, 0, 0.5], ["Te", "2m", 0.2395, 0, 0.7164], ["Te", "2n", 0.2624, 0.5, 0.2851]], "relaxed_in": "r²SCAN+rVV10", "starting_structure": "a calculated one from the Alexandria database"}, "ground_state": {"method": "r²SCAN+rVV10", "program": "our DFT code", "energy_above_hull_meV_per_atom": 0, "magnetic_order_without_4f_moments": "antiferromagnetic"}, "notes_on_the_results": {"notes": ["HSE06 puts a band edge in another valley, so the masses may differ from these.", "The gap of these bands, 0.75 eV, is well under HSE06's, 1.84, so their edges may be other states than the real ones, or have other shapes.", "The magnetic cell is twice as large as the crystal's primitive cell. That folds the bands, so the next band can be the same one, brought from another wavevector.", "The remaining notes are on the crystal's structure and ground state.", "The ground state's moments on plutonium are the spins alone, without the orbital moments that spin–orbit coupling brings. The real moments on plutonium, and their order, may be quite different, or they may vanish.", "The ground state's band edges weren't searched for again with spin–orbit coupling, so its gap with that may be too wide."]}, "run_times": {"this_property": ["Our DFT code, r²SCAN+rVV10 single point with band energies, 6 runs (16 atoms, 4×4×4 k-mesh, spin-polarised): from 61 s (bands at 32 k-points) to 2.3 min (bands at 320 k-points) on 16 vCPUs (AMD EPYC), summing to 12 min.", "BoltzTraP2, band interpolation and Boltzmann transport (16 atoms, 12 bands, 634 irreducible k-points): 19 s on 4 vCPUs (AMD EPYC).", "Together these used 3.1 vCPU-hours."]}}